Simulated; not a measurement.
{"material": "amorphous SiO₂/largely crystalline HfO₂ with an oxide layer of 75% B and 25% Ga", "family": "dipole layers between amorphous silica and largely crystalline hafnia", "design": {"dopant": "B", "codopant": "Ga", "share": 25}, "added_cations_1e14_per_cm2": {"B": 5.44, "Ga": 1.81}, "method": "Learned potentials made this structure. NEP89 quenched the two films, and PET-MAD relaxed them, and then, with every mass set to 25 u, melted the middle of the stack at 5000 K, held it at 3200 K for 4.5 ps, cooled it to 1400 K in 9 ps and then to 100 K, and relaxed it. r²SCAN at 500 eV (PAW, Γ point, dipole correction) then relaxed it for up to 12 steps, towards 0.12 eV/Å. Atoms tagged 0 stayed where the potentials put them, and those tagged 2 moved as one body. The undoped stacks' and crystalline oxides' values were calculated beforehand in the DFT code, with the same PAW files. A threshold shift is the vacuum step of a blank, which is the same stack with a layer of HfO₂, less this stack's.", "check_against_measurements": "This method missed its check: for six elements, differences between mean shifts were 0.32 V off, where 0.25 was allowed and predicting no change gives 0.44. That supports a large change's direction, and not its size. The other quantities are unchecked. No measured shift was compared for B. No measured shift was compared for Ga.", "limits": "There is no silicon channel, gate metal or fixed charge, and the layer was put at the interface by hand. The potentials have no explicit long-range electrostatics. PET-MAD's energies favour large dipoles more than r²SCAN's do, so it probably exaggerates differences between layers. The slab's free faces can set its gap. The melt's height is fixed by an assumed volume for each oxide, which the added thickness mostly repeats.", "note": "This is one small glass. Its step scatters from glass to glass by 0.6 to 1.2 V, depending on the layer, so only the mean of many is a prediction. A state's shares are as the DFT code divides it among the atoms, and another division would give other shares.", "zero_of_the_shifts": "The blank only adds HfO₂ to HfO₂, which should shift nothing, yet its vacuum step lies 0.26 ± 0.05 V from that of the stack with no layer, for an unknown cause. So the zero of these shifts is unsure by about that much, and those from the blank were mostly more negative than the measured ones.", "threshold_shift_of_all_cells_V": {"mean": 0.026, "standard_error": 0.08, "cells": 128, "mean_from_the_stack_with_no_layer": 0.29}, "r2SCAN": {"vacuum_step_hafnia_less_silica_eV": -1.441, "slab_gap_eV": 4.187, "highest_filled_state_shares": {"O": 0.96, "Si": 0.0, "Hf": 0.04, "Ga": 0.0, "B": 0.0}, "lowest_empty_state_shares": {"O": 0.44, "Si": 0.0, "Hf": 0.53, "Ga": 0.01, "B": 0.03}, "threshold_shift_V": 0.473, "largest_force_left_eV_per_angstrom": 0.085, "dopants": {"B": {"effective_coordination_number": 2.98, "oxygen_bond_angstrom": 1.371, "share_of_its_oxygens_on_Si": 0.24, "share_of_its_oxygens_on_Hf": 0.65}, "Ga": {"effective_coordination_number": 3.73, "oxygen_bond_angstrom": 1.816, "share_of_its_oxygens_on_Si": 0.38, "share_of_its_oxygens_on_Hf": 0.5}}, "Si_O_Si_bridges": 44, "oxygens_on_one_Si": 8, "O_O_bonds": 0}, "structure_from_the_learned_potentials": {"cell_angstrom": [10.5, 10.5, 29.0], "elements": "O O O Si O O Si O O Si Si Si O O Si Si O Si O Si O Si Si Si O O Si O Si O O O Si Si O O Si O O Si O O Si O O O O O O O O O O Si O Si Si O O Si O O O O O O O O Si O O O O Hf Hf O O O O O O O O Hf Hf O O Hf O O O Hf O O O O Hf Hf O O O O Hf O Hf O O O Hf O Hf Hf O O O O O Hf Hf Hf O O O Hf Hf O O Hf O Hf O O O Hf O Hf O O O O Hf O Hf O Ga O O O O B B Ga O B O O O O B O B O O B", "tags": "01101111001111000100001000001101110101111011110100001100111001111000101021211221222121121211111111222211122221221211122112212211122222112112221111111111111111111111", "positions_angstrom": [[9.99, 1.163, 5.498], [6.888, 0.632, 11.279], [2.592, 8.129, 13.302], [6.334, 0.602, 7.288], [10.38, 8.058, 9.389], [7.206, 6.014, 12.342], [7.964, 4.615, 12.013], [0.682, 9.281, 11.512], [8.33, 4.993, 7.99], [7.31, 4.896, 9.255], [10.355, 1.873, 9.418], [4.107, 8.623, 9.884], [8.83, 9.788, 10.354], [0.347, 2.926, 10.528], [10.016, 8.405, 7.879], [2.273, 7.023, 7.108], [2.165, 5.665, 6.21], [7.548, 7.158, 11.272], [5.89, 4.426, 8.574], [10.462, 2.546, 6.287], [2.137, 4.033, 8.279], [7.879, 7.685, 6.065], [3.887, 4.184, 11.924], [8.198, 4.75, 6.374], [9.816, 9.944, 7.378], [5.176, 10.099, 6.736], [4.969, 8.501, 6.958], [7.59, 0.715, 6.269], [6.226, 3.5, 13.843], [7.321, 6.447, 9.821], [8.616, 7.689, 7.502], [8.429, 2.58, 15.738], [0.418, 4.25, 11.46], [9.882, 8.672, 10.784], [2.608, 6.528, 8.633], [7.478, 3.979, 10.577], [9.007, 10.452, 6.053], [5.353, 4.076, 12.576], [3.739, 4.513, 10.331], [7.831, 0.461, 9.971], [2.49, 0.668, 11.532], [3.49, 7.952, 6.513], [3.621, 7.032, 12.563], [9.083, 7.581, 11.619], [8.757, 1.727, 9.659], [6.129, 1.93, 13.935], [8.546, 9.016, 5.301], [9.5, 4.933, 11.713], [6.987, 0.029, 8.653], [0.841, 7.789, 7.157], [8.214, 6.169, 5.531], [1.482, 3.083, 5.926], [4.015, 7.434, 11.041], [5.943, 9.874, 11.7], [6.249, 7.796, 6.22], [5.566, 3.624, 7.175], [2.473, 5.11, 9.462], [6.651, 8.45, 11.46], [0.756, 0.55, 9.598], [2.477, 4.132, 6.694], [10.492, 2.224, 7.87], [7.759, 3.756, 13.346], [4.789, 9.908, 10.576], [2.606, 9.219, 9.637], [3.204, 5.483, 12.637], [5.664, 2.043, 7.488], [4.088, 3.887, 6.547], [4.992, 8.235, 8.547], [1.678, 10.172, 10.578], [6.736, 4.058, 6.127], [1.29, 5.288, 10.557], [9.41, 3.754, 5.944], [3.556, 0.372, 21.685], [8.443, 0.523, 19.596], [2.143, 5.629, 22.17], [3.23, 4.523, 17.43], [3.474, 8.9, 15.452], [8.764, 2.131, 23.65], [8.766, 9.126, 23.651], [2.083, 9.344, 20.023], [1.028, 0.38, 21.885], [6.279, 3.881, 21.885], [0.706, 9.13, 23.697], [6.748, 8.532, 18.301], [10.06, 0.379, 23.277], [2.682, 2.936, 15.706], [1.206, 4.672, 16.006], [2.144, 9.129, 22.17], [3.182, 7.744, 17.506], [8.765, 5.631, 23.652], [5.375, 9.862, 13.19], [1.266, 0.771, 19.23], [7.439, 2.177, 20.133], [2.929, 0.372, 17.927], [5.314, 7.595, 19.409], [4.865, 2.723, 18.326], [2.51, 7.547, 19.344], [8.862, 3.622, 19.603], [8.807, 7.374, 21.693], [3.514, 9.127, 23.643], [8.808, 0.375, 21.694], [0.705, 2.13, 23.698], [10.178, 8.719, 17.27], [5.093, 9.127, 17.171], [5.534, 4.384, 17.185], [6.28, 0.382, 21.885], [3.554, 3.876, 21.687], [1.026, 3.879, 21.882], [4.807, 7.379, 23.272], [0.607, 7.496, 18.69], [7.396, 9.13, 22.178], [2.142, 2.13, 22.17], [7.747, 9.055, 20.02], [5.953, 2.13, 23.698], [2.385, 5.616, 20.009], [8.714, 1.928, 17.906], [10.122, 1.915, 19.909], [4.807, 0.378, 23.27], [10.06, 3.879, 23.276], [2.262, 0.875, 15.906], [2.367, 2.294, 19.975], [1.029, 7.379, 21.884], [6.28, 7.381, 21.887], [3.404, 3.956, 19.529], [4.807, 3.879, 23.271], [5.954, 5.629, 23.699], [10.2, 5.037, 19.352], [9.724, 1.05, 16.227], [3.025, 0.96, 13.825], [7.394, 2.13, 22.177], [3.512, 2.128, 23.64], [3.514, 5.631, 23.642], [0.707, 5.628, 23.697], [10.059, 7.378, 23.276], [7.777, 5.522, 20.039], [9.328, 6.742, 19.691], [3.556, 7.375, 21.685], [6.693, 0.1, 18.406], [4.468, 0.944, 15.959], [8.804, 3.878, 21.694], [7.395, 5.63, 22.179], [5.954, 9.132, 23.698], [4.871, 0.781, 17.832], [8.709, 9.82, 16.462], [1.012, 3.452, 14.612], [0.518, 1.677, 14.805], [0.847, 1.592, 17.375], [7.477, 3.859, 17.654], [3.219, 2.758, 12.282], [8.121, 2.825, 17.012], [2.863, 1.472, 12.535], [4.88, 0.739, 14.189], [5.771, 4.18, 15.271], [5.444, 6.379, 18.834], [8.547, 7.531, 17.968], [0.836, 9.849, 16.111], [4.582, 7.313, 13.92], [0.966, 3.933, 12.927], [3.563, 8.172, 14.29], [10.111, 10.034, 18.755], [3.938, 8.542, 16.726], [5.054, 5.156, 19.289], [5.984, 6.366, 17.547], [2.361, 4.083, 16.439]]}, "structure_after_r2SCAN": {"cell_angstrom": [10.5, 10.5, 29.0], "elements": "O O O Si O O Si O O Si Si Si O O Si Si O Si O Si O Si Si Si O O Si O Si O O O Si Si O O Si O O Si O O Si O O O O O O O O O O Si O Si Si O O Si O O O O O O O O Si O O O O Hf Hf O O O O O O O O Hf Hf O O Hf O O O Hf O O O O Hf Hf O O O O Hf O Hf O O O Hf O Hf Hf O O O O O Hf Hf Hf O O O Hf Hf O O Hf O Hf O O O Hf O Hf O O O O Hf O Hf O Ga O O O O B B Ga O B O O O O B O B O O B", "tags": "01101111001111000100001000001101110101111011110100001100111001111000101021211221222121121211111111222211122221221211122112212211122222112112221111111111111111111111", "positions_angstrom": [[9.99, 1.163, 5.498], [6.902, 0.598, 11.284], [2.619, 8.063, 13.248], [6.334, 0.602, 7.288], [10.38, 8.036, 9.388], [7.244, 5.969, 12.354], [8.003, 4.578, 11.982], [0.667, 9.278, 11.51], [8.33, 4.993, 7.99], [7.31, 4.896, 9.255], [10.371, 1.854, 9.411], [4.115, 8.596, 9.885], [8.811, 9.737, 10.33], [0.384, 2.911, 10.504], [10.016, 8.405, 7.879], [2.273, 7.023, 7.108], [2.165, 5.665, 6.21], [7.563, 7.132, 11.294], [5.89, 4.426, 8.574], [10.462, 2.546, 6.287], [2.137, 4.033, 8.279], [7.879, 7.685, 6.065], [3.923, 4.14, 11.883], [8.198, 4.75, 6.374], [9.816, 9.944, 7.378], [5.176, 10.099, 6.736], [4.969, 8.501, 6.958], [7.59, 0.715, 6.269], [6.27, 3.44, 13.78], [7.316, 6.435, 9.841], [8.616, 7.689, 7.502], [8.413, 2.526, 15.653], [0.448, 4.234, 11.431], [9.88, 8.648, 10.779], [2.608, 6.528, 8.633], [7.509, 3.955, 10.55], [9.007, 10.452, 6.053], [5.396, 4.013, 12.512], [3.76, 4.506, 10.301], [7.837, 0.437, 9.969], [2.502, 0.631, 11.507], [3.49, 7.952, 6.513], [3.661, 6.977, 12.526], [9.097, 7.561, 11.636], [8.781, 1.694, 9.681], [6.17, 1.872, 13.881], [8.546, 9.016, 5.301], [9.532, 4.918, 11.686], [6.987, 0.029, 8.653], [0.841, 7.789, 7.157], [8.214, 6.169, 5.531], [1.482, 3.083, 5.926], [4.056, 7.38, 11.009], [5.957, 9.84, 11.703], [6.249, 7.796, 6.22], [5.566, 3.624, 7.175], [2.488, 5.107, 9.449], [6.661, 8.412, 11.502], [0.76, 0.521, 9.584], [2.477, 4.132, 6.694], [10.492, 2.224, 7.87], [7.803, 3.69, 13.292], [4.803, 9.871, 10.582], [2.61, 9.178, 9.652], [3.257, 5.428, 12.629], [5.664, 2.043, 7.488], [4.088, 3.887, 6.547], [4.992, 8.235, 8.547], [1.677, 10.143, 10.568], [6.736, 4.058, 6.127], [1.316, 5.287, 10.549], [9.41, 3.754, 5.944], [3.604, 0.335, 21.591], [8.499, 0.494, 19.5], [2.192, 5.591, 22.076], [3.292, 4.546, 17.347], [3.507, 8.877, 15.381], [8.812, 2.093, 23.555], [8.814, 9.089, 23.556], [2.114, 9.296, 19.935], [1.077, 0.342, 21.79], [6.328, 3.843, 21.791], [0.755, 9.092, 23.602], [6.804, 8.523, 18.183], [10.108, 0.341, 23.183], [2.716, 2.952, 15.642], [1.27, 4.712, 15.935], [2.193, 9.091, 22.076], [3.239, 7.717, 17.431], [8.813, 5.593, 23.558], [5.367, 9.831, 13.181], [1.3, 0.736, 19.155], [7.489, 2.146, 20.042], [2.962, 0.351, 17.861], [5.378, 7.602, 19.319], [4.912, 2.719, 18.238], [2.525, 7.501, 19.245], [8.903, 3.597, 19.502], [8.856, 7.336, 21.598], [3.563, 9.089, 23.549], [8.856, 0.337, 21.6], [0.754, 2.092, 23.604], [10.206, 8.67, 17.123], [5.132, 9.126, 17.082], [5.574, 4.389, 17.102], [6.329, 0.344, 21.79], [3.603, 3.839, 21.592], [1.075, 3.841, 21.788], [4.856, 7.341, 23.177], [0.629, 7.487, 18.586], [7.444, 9.092, 22.083], [2.191, 2.092, 22.075], [7.813, 9.005, 19.914], [6.002, 2.092, 23.604], [2.419, 5.572, 19.917], [8.777, 1.934, 17.83], [10.165, 1.876, 19.836], [4.856, 0.34, 23.176], [10.108, 3.841, 23.182], [2.281, 0.881, 15.855], [2.416, 2.266, 19.883], [1.078, 7.341, 21.79], [6.329, 7.343, 21.792], [3.466, 3.926, 19.447], [4.856, 3.841, 23.177], [6.003, 5.591, 23.605], [10.217, 5.022, 19.212], [9.751, 1.025, 16.16], [3.037, 0.942, 13.789], [7.443, 2.093, 22.082], [3.561, 2.09, 23.546], [3.563, 5.593, 23.547], [0.756, 5.59, 23.602], [10.108, 7.341, 23.182], [7.819, 5.496, 19.948], [9.348, 6.726, 19.572], [3.605, 7.337, 21.591], [6.735, 0.086, 18.331], [4.496, 0.952, 15.916], [8.853, 3.84, 21.6], [7.443, 5.592, 22.084], [6.002, 9.094, 23.604], [4.9, 0.767, 17.777], [8.727, 9.788, 16.383], [1.056, 3.462, 14.573], [0.544, 1.698, 14.753], [0.883, 1.582, 17.308], [7.514, 3.845, 17.564], [3.248, 2.72, 12.226], [8.147, 2.805, 16.926], [2.879, 1.443, 12.496], [4.891, 0.722, 14.155], [5.817, 4.134, 15.195], [5.492, 6.383, 18.748], [8.58, 7.5, 17.848], [0.865, 9.854, 16.021], [4.632, 7.294, 13.859], [1.014, 3.908, 12.882], [3.598, 8.143, 14.23], [10.154, 10.013, 18.609], [3.983, 8.523, 16.65], [5.091, 5.163, 19.206], [6.028, 6.362, 17.456], [2.42, 4.116, 16.364]]}, "run_times": ["melt and quench of 2 cells with the learned potential PET-MAD, 64 runs (164 atoms): 2,203 to 5,410 s each on 4 vCPUs (AMD EPYC, Intel Xeon).", "r²SCAN relaxation, 128 runs (164 atoms): 99 to 746 s each on 16 vCPUs (AMD EPYC, Intel Xeon).", "HSE06 single point, 4 runs (164 atoms): 382 to 985 s each on 16 vCPUs (AMD EPYC, Intel Xeon)."]}